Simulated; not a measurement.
{"material": "YRh2Si", "space_group": "P6_3/mmc (194)", "method": "Plane-wave PAW DFT in our DFT code, on a perfect, fully ordered crystal, which may really be disordered, or stable only at another pressure or temperature. The main method, r²SCAN, relaxed it at 0 K within its space group, and searched its primitive cell for a lower electronic or magnetic state. Its Fermi surface is in r²SCAN, PBEsol, LAK (the meta-GGA of Lebeda, Aschebrock and Kümmel), HSE06 and r²SCAN with spin–orbit coupling, all from that structure and any moments, with no further search. Spin–orbit coupling is left out unless it's named. The interpolated bands were cut into sheets at a row of energies, for a thermal mean at 295 K, and Chambers's formula was summed over the electrons' semiclassical orbits on them, without magnetic breakdown. Except in any section on phonons, the scattering isn't calculated. Every state is assumed to have either the same mean free path λ or the same relaxation time, whose size then cancels from the weak-field Hall coefficient. In r²SCAN, PBEsol, LAK, HSE06 and r²SCAN with spin–orbit coupling the sheets are the program's coarser ones, since the run with the usual ones failed. The Hall tensors for assumed scattering in r²SCAN, PBEsol, LAK, HSE06 and r²SCAN with spin–orbit coupling, at 295 K, and any bands' parts of them, come instead from further runs, in which our own code summed the weak-field limit of Chambers's formula over the sheets' triangles, with no orbits. Those sheets were cut at the usual accuracy. In PBEsol, LAK and r²SCAN with spin–orbit coupling that sum took a denser row of energies, since its terms change sharply with energy.", "definitions": "The Hall tensor R is that of E = (R B) × J, and is negative for electrons. Its mean is a third of its trace. The Hall density is 1/|eR|, from that mean, and counts the carriers only for a single round pocket. ρλ is the resistivity times an equal path, and its mean is that of the mean conductivity. The Hall mobility is the size of the mean R over the mean resistivity, so in an anisotropic metal it mixes directions. It's left out where the anisotropy is extreme, or puts it above the mobility for every choice of axes. The ballistic conductance is per area of the named plane. x lies along a, y in the plane of a and b, and z at right angles to both.", "tests": "Our tests, as shares of a Hall tensor's largest component (or of 0.5e-10 m³/C, if that is more), for assumed scattering: in the main method, finer meshes and sheets moved about 4,000 metals' tensors at 0 K by a median 0.3%, about one in 100 by over 10%, and the worst by 56%. Our own sum over the triangles stands in for the orbits where the usual sheets failed, where ρλ differs over tenfold between directions, or where the tensors at 0 and 295 K lie very far apart. In PBEsol, VASP with BoltzTraP2 repeated 131 cells of up to 8 atoms within a median 2.5% for equal paths and 5% for equal times, though a tenth were over about 20% off, and the worst 73%. The finer settings moved the mean transverse magnetoresistance at 100 T nm by a median 0.3% of itself and up to 20%, where it's over 0.001%. HSE06's k-mesh is twice as coarse as the others', and neither it nor the phonons' meshes were tested.", "lab_check": "Our Hall coefficients missed their lab check, which was fixed beforehand for equal paths. In 15 nonmagnetic compounds at room temperature, two of them silicides and none an aluminide, the main method's differed from the measured ones by a median 59%, with one sign wrong, and 5 of 14 elements' signs were wrong too. For equal times the compounds' differed by 57%, with no sign wrong. With the phonons' own scattering they differed by 39%, with no sign wrong, in the 14 that gave a value. Most of the measurements are of films or were read off figures, and three doubtful ones were left out. Other studies of three of our worst misses, which we looked for only afterwards, differ from those used by up to tenfold and lie nearer to ours, so these figures may overstate our errors up to twofold.", "doubts": ["Some of these results are doubtful; see the notes after them."], "with_the_phonons'_scattering": "Its phonons weren't calculated, so its stability is unchecked too.", "Hall_coefficient_at_295_K_for_assumed_scattering_1e-10_m3_C": {"r²SCAN": {"equal_mean_free_paths": {"field along a": 3.33, "field along c": -4.99, "mean": 0.553}, "equal_relaxation_times": {"field along a": 5.66, "field along c": 10.3, "mean": 7.2}}, "PBEsol": {"equal_mean_free_paths": {"field along a": -0.202, "field along c": -4.84, "mean": -1.75}, "equal_relaxation_times": {"field along a": 3.6, "field along c": 9.5, "mean": 5.56}}, "LAK": {"equal_mean_free_paths": {"field along a": 4.38, "field along c": -0.025, "mean": 2.91}, "equal_relaxation_times": {"field along a": 6.24, "field along c": 11.7, "mean": 8.07}}, "HSE06": {"equal_mean_free_paths": {"field along a": 2.36, "field along c": 25.0, "mean": 9.92}, "equal_relaxation_times": {"field along a": 4.6, "field along c": 24.7, "mean": 11.3}}, "r²SCAN with spin–orbit coupling": {"equal_mean_free_paths": {"field along a": 3.86, "field along c": 4.37, "mean": 4.03}, "equal_relaxation_times": {"field along a": 7.0, "field along c": 17.3, "mean": 10.4}}}, "its_mean_for_equal_paths": {"sign": "The methods disagree on its sign.", "range_across_methods_1e-10_m3_C": 11.7, "as_percent_of_their_mean_size": 300.0, "equal_times_give_the_opposite_sign_in": ["PBEsol"]}, "from_that_mean": {"r²SCAN": {"sign": "as of holes", "Hall_density_1e22_per_cm3": 11.3, "Hall_density_per_atom": 1.86, "Hall_mobility_for_each_nm_of_path_cm2_V_s": 0.22}, "LAK": {"sign": "as of holes", "Hall_density_1e22_per_cm3": 2.14, "Hall_density_per_atom": 0.354, "Hall_mobility_for_each_nm_of_path_cm2_V_s": 1.13}, "HSE06": {"sign": "as of holes", "Hall_density_1e22_per_cm3": 0.629, "Hall_density_per_atom": 0.104}, "r²SCAN with spin–orbit coupling": {"sign": "as of holes", "Hall_density_1e22_per_cm3": 1.55, "Hall_density_per_atom": 0.256, "Hall_mobility_for_each_nm_of_path_cm2_V_s": 1.5}}, "by_band_in_r²SCAN_for_equal_paths": {"about": "The bands near the Fermi level, upwards in energy, but for those with next to no part. Two that a screw axis sticks together on a face of the zone count as one.", "bands": [{"percent_of_the_conductivity": 5.7, "part_of_the_mean_Hall_coefficient_1e-10_m3_C": 3.95}, {"percent_of_the_conductivity": 91.3, "part_of_the_mean_Hall_coefficient_1e-10_m3_C": 3.36}, {"percent_of_the_conductivity": 3.1, "part_of_the_mean_Hall_coefficient_1e-10_m3_C": -6.75}, {"percent_of_the_conductivity": 0.0, "part_of_the_mean_Hall_coefficient_1e-10_m3_C": -0.006}]}, "magnetoresistance": {"about": "The rise of the resistivity in a field, in % and to no finer than 0.001, for equal paths. It depends only on the field times the path. A mean is over fields and currents along x, y and z. These values have no lab check.", "transverse_mean": {"r²SCAN": {"100 T nm": 5.9, "1000 T nm": 93.0}, "PBEsol": {"100 T nm": 6.3, "1000 T nm": 93.0}, "LAK": {"100 T nm": 5.5, "1000 T nm": 89.0}, "HSE06": {"100 T nm": 4.2, "1000 T nm": 80.0}, "r²SCAN with spin–orbit coupling": {"100 T nm": 5.6, "1000 T nm": 100.0}}, "longitudinal_mean": {"r²SCAN": {"100 T nm": 3.0, "1000 T nm": 29.0}, "PBEsol": {"100 T nm": 3.0, "1000 T nm": 31.0}, "LAK": {"100 T nm": 2.7, "1000 T nm": 27.0}, "HSE06": {"100 T nm": 2.1, "1000 T nm": 22.0}, "r²SCAN with spin–orbit coupling": {"100 T nm": 2.1, "1000 T nm": 22.0}}, "in_r²SCAN_at_100_T_nm": {"field along x": {"current along x": 4.0, "current along y": 8.1, "current along z": 3.3}, "field along y": {"current along x": 8.0, "current along y": 4.3, "current along z": 3.4}, "field along z": {"current along x": 6.3, "current along y": 6.3, "current along z": 0.66}}}, "Fermi_surface": {"r²SCAN": {"rho_lambda_1e-16_ohm_m2": {"along a": 60.8, "along c": 11.5, "mean": 25.1}, "mean_speed_1e5_m_s": 5.16, "ballistic_conductance_1e15_S_m2": {"(0001)": 0.477, "(10-10)": 0.163, "(11-20)": 0.164, "(10-11)": 0.218}}, "PBEsol": {"rho_lambda_1e-16_ohm_m2": {"along a": 57.2, "along c": 11.7, "mean": 24.8}, "mean_speed_1e5_m_s": 4.79, "ballistic_conductance_1e15_S_m2": {"(0001)": 0.476, "(10-10)": 0.171, "(11-20)": 0.173, "(10-11)": 0.223}}, "LAK": {"rho_lambda_1e-16_ohm_m2": {"along a": 63.8, "along c": 11.7, "mean": 25.8}, "mean_speed_1e5_m_s": 5.18, "ballistic_conductance_1e15_S_m2": {"(0001)": 0.467, "(10-10)": 0.156, "(11-20)": 0.157, "(10-11)": 0.212}}, "HSE06": {"rho_lambda_1e-16_ohm_m2": {"along a": 71.0, "along c": 12.3, "mean": 27.4}, "mean_speed_1e5_m_s": 6.01, "ballistic_conductance_1e15_S_m2": {"(0001)": 0.444, "(10-10)": 0.143, "(11-20)": 0.143, "(10-11)": 0.197}}, "r²SCAN with spin–orbit coupling": {"rho_lambda_1e-16_ohm_m2": {"along a": 65.4, "along c": 12.3, "mean": 26.8}, "mean_speed_1e5_m_s": 4.98, "ballistic_conductance_1e15_S_m2": {"(0001)": 0.447, "(10-10)": 0.152, "(11-20)": 0.153, "(10-11)": 0.204}}}, "at_0_K": {"Hall_coefficient_1e-10_m3_C": {"r²SCAN": {"equal_mean_free_paths": {"field along a": 2.05, "field along c": -30.2, "mean": -8.7}, "equal_relaxation_times": {"field along a": 6.88, "field along c": 1.85, "mean": 5.21}}}, "largest_change_of_a_component_with_finer_meshes_and_sheets_in_r²SCAN": {"equal_mean_free_paths": {"1e-10_m3_C": 0.26, "percent_of_the_largest_component": 0.8}, "equal_relaxation_times": {"1e-10_m3_C": 0.25, "percent_of_the_largest_component": 3.6}}}, "copper_calculated_likewise": {"Hall_coefficient_at_295_K_1e-10_m3_C": {"with_the_phonons'_scattering": {"r²SCAN": -0.399, "PBEsol": -0.389, "RPBE": -0.477}, "equal_mean_free_paths": {"r²SCAN": -0.357, "PBEsol": -0.358, "LAK": -0.35, "HSE06": -0.375}, "equal_relaxation_times": {"r²SCAN": -0.452, "PBEsol": -0.453, "LAK": -0.444, "HSE06": -0.472}}, "transverse_magnetoresistance_at_100_T_nm_percent": {"r²SCAN": 0.027, "PBEsol": 0.027, "LAK": 0.027, "HSE06": 0.028}}, "structure_in_r²SCAN": {"conventional_cell": {"lengths_A": [5.5159, 5.5159, 15.0459], "angles_deg": [90.0, 90.0, 120.0]}, "primitive_vectors_A": [[5.5159, 0.0, 0.0], [-2.758, 4.7769, 0.0], [0.0, 0.0, 15.0459]], "fractional_sites": [["Y", 0.3333, 0.6667, 0.25], ["Y", 0.6667, 0.3333, 0.75], ["Y", 0.3333, 0.6667, 0.0364], ["Y", 0.6667, 0.3333, 0.5364], ["Y", 0.6667, 0.3333, 0.9636], ["Y", 0.3333, 0.6667, 0.4636], ["Rh", 0.1662, 0.3324, 0.6315], ["Rh", 0.6676, 0.8338, 0.6315], ["Rh", 0.1662, 0.8338, 0.6315], ["Rh", 0.8338, 0.6676, 0.1315], ["Rh", 0.3324, 0.1662, 0.1315], ["Rh", 0.8338, 0.1662, 0.1315], ["Rh", 0.3324, 0.1662, 0.3685], ["Rh", 0.8338, 0.6676, 0.3685], ["Rh", 0.8338, 0.1662, 0.3685], ["Rh", 0.6676, 0.8338, 0.8685], ["Rh", 0.1662, 0.3324, 0.8685], ["Rh", 0.1662, 0.8338, 0.8685], ["Si", 0.0, 0.0, 0.0], ["Si", 0.0, 0.0, 0.5], ["Si", 0.0, 0.0, 0.25], ["Si", 0.0, 0.0, 0.75], ["Si", 0.3333, 0.6667, 0.75], ["Si", 0.6667, 0.3333, 0.25]]}, "notes_on_the_results": {"doubts": ["In HSE06 the program warned of a possible lower state, with a gap or unpaired spins, though true metals can get that warning too. None was searched for.", "For a field along at least one axis, the Hall coefficient's sign depends on the scattering.", "In r²SCAN its bands' parts of the mean Hall coefficient for equal paths nearly cancel, so unequal scattering could change even its sign.", "In r²SCAN its ρλ differs 5.3-fold between directions, so a polycrystal's Hall coefficient can lie far from this mean.", "In r²SCAN the Hall tensor's terms change sharply with energy, which our row of energies may not resolve, so at 295 K it may be 10% off or more."]}, "run_times": ["r²SCAN relaxation of the crystal, with a search for lower electronic states, in our DFT code (24 atoms): 188 s on 32 vCPUs (Intel Xeon).", "r²SCAN Fermi sheets at 295 K, with their orbits in a magnetic field, in our DFT code, in which at least one calculation stopped for want of memory: 252 s on 16 vCPUs (Intel Xeon).", "r²SCAN Fermi sheets at 295 K, with their orbits in a magnetic field, in our DFT code (24 atoms): 157 s on 16 vCPUs (AMD EPYC).", "r²SCAN Fermi sheets at 0 K, with their orbits in a magnetic field, in our DFT code, 2 runs (24 atoms): 57 to 94 s each on 16 vCPUs (AMD EPYC, Intel Xeon).", "PBEsol Fermi sheets at 295 K, with their orbits in a magnetic field, in our DFT code, in which at least one calculation stopped for want of memory: 110 s on 16 vCPUs (Intel Xeon).", "PBEsol Fermi sheets at 295 K, with their orbits in a magnetic field, in our DFT code (24 atoms): 136 s on 16 vCPUs (AMD EPYC).", "LAK Fermi sheets at 295 K, with their orbits in a magnetic field, in our DFT code, in which at least one calculation stopped for want of memory: 328 s on 16 vCPUs (AMD EPYC).", "LAK Fermi sheets at 295 K, with their orbits in a magnetic field, in our DFT code (24 atoms): 182 s on 16 vCPUs (Intel Xeon).", "HSE06 Fermi sheets at 295 K, with their orbits in a magnetic field, in our DFT code, in which at least one calculation stopped for want of memory: 269 s on 16 vCPUs (AMD EPYC).", "HSE06 Fermi sheets at 295 K, with their orbits in a magnetic field, in our DFT code (24 atoms): 132 s on 16 vCPUs (Intel Xeon).", "r²SCAN with spin–orbit coupling Fermi sheets at 295 K, with their orbits in a magnetic field, in our DFT code, in which at least one calculation stopped for want of memory: 564 s on 16 vCPUs (Intel Xeon).", "r²SCAN with spin–orbit coupling Fermi sheets at 295 K, with their orbits in a magnetic field, in our DFT code (24 atoms): 253 s on 16 vCPUs (AMD EPYC).", "r²SCAN Fermi sheets at 295 K, for the sum over their triangles, in our DFT code (24 atoms): 1,888 s on 16 vCPUs (Intel Xeon).", "PBEsol Fermi sheets at 295 K, for the sum over their triangles, in our DFT code, in which at least one calculation stopped for want of memory, 2 runs: 225 to 398 s each on 16 vCPUs (Intel Xeon).", "PBEsol Fermi sheets at 295 K, for the sum over their triangles, in our DFT code, 2 runs (24 atoms): 580 to 1,368 s each on 32 vCPUs (AMD EPYC).", "LAK Fermi sheets at 295 K, for the sum over their triangles, in our DFT code, 2 runs (24 atoms): 1,889 to 3,298 s each on 16 vCPUs (AMD EPYC, Intel Xeon).", "HSE06 Fermi sheets at 295 K, for the sum over their triangles, in our DFT code (24 atoms): 1,351 s on 16 vCPUs (Intel Xeon).", "r²SCAN with spin–orbit coupling Fermi sheets at 295 K, for the sum over their triangles, in our DFT code, in which at least one calculation stopped for want of memory, 2 runs: 548 to 719 s each on 16 vCPUs (AMD EPYC, Intel Xeon).", "r²SCAN with spin–orbit coupling Fermi sheets at 295 K, for the sum over their triangles, in our DFT code, in which at least one calculation stopped for want of memory, 2 runs: 367 to 456 s each on 32 vCPUs (Intel Xeon).", "r²SCAN with spin–orbit coupling Fermi sheets at 295 K, for the sum over their triangles, in our DFT code, 2 runs (24 atoms): 5,320 to 5,484 s each on 32 vCPUs (AMD EPYC, Intel Xeon)."]}